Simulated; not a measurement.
{"formula": "AlSbSe4", "space_group": "C2/m", "property": "phonon spectrum", "method": {"name": "harmonic phonons by finite displacements in r²SCAN+rVV10", "program": "The DFT code for the forces and phonopy 4.13 for the interpolation, with our own scripts for the force constants and sums", "known_error": "In our tests on crystals that r²SCAN makes metals without moments, the entropy at 298 K was typically 2% from the measured one and at worst 13% too low (13 crystals), the highest optical frequency at Γ, without any longitudinal shift, typically 4% and at worst 14% (14), and the zone's boundary wasn't tested."}, "notes": ["The force constants are from frozen waves at 6 distinct wavevectors, on a superlattice that is at least 7 Å across. The softest waves were calculated again with more k-points.", "The electrons are smeared by 0.15 eV, which weakens any anomaly that comes from the Fermi surface.", "The sums over the modes are given whether or not the crystal survives to each temperature, and leave out anharmonicity, thermal expansion and the electrons' part.", "The k-points can move a metal's low modes far: in our tests a denser mesh raised one by half in one metal, and made a large imaginary one real in another.", "An instability that the Fermi surface causes between the calculated wavevectors could be missed, as could a weak one to a uniform strain.", "The Debye temperature is that of a Debye spectrum with the same mean frequency, and can lie far from the usual one, which rests on the sound waves.", "A negative frequency is an imaginary one.", "Wavevectors q are in the reciprocal axes of the conventional cell.", "The values leave out spin–orbit coupling."], "caution": "Some of these results are doubtful; see the notes after them.", "values": {"has_imaginary_modes": false, "highest_frequency_cm-1": 337, "optical_frequencies_at_gamma_cm-1": [85, 88, 95, 113, 132, 141, 151, 151, 168, 192, 195, 207, 242, 301, 334], "frequencies_at_zone_boundary_cm-1": {"q = (1, 0, 0)": [17, 24, 42, 79, 85, 96, 111, 129, 146, 151, 153, 174, 188, 197, 206, 239, 304, 337], "q = (1, 0, 1/2)": [43, 43, 56, 68, 95, 101, 122, 129, 148, 152, 174, 178, 179, 207, 235, 237, 278, 300], "q = (0, 0, 1/2)": [43, 52, 54, 71, 96, 99, 120, 132, 146, 150, 171, 176, 181, 206, 231, 237, 278, 306], "q = (1/2, 1/2, 0)": [58, 88, 103, 117, 120, 131, 135, 142, 157, 162, 165, 167, 172, 209, 209, 231, 272, 275], "q = (1/2, 1/2, 1/2)": [65, 71, 95, 99, 104, 111, 136, 139, 150, 160, 165, 176, 183, 190, 192, 234, 294, 304]}, "dispersion_cm-1": {"(ζ, 0, 0)": {"ζ = 0": [0, 0, 0, 85, 88, 95, 113, 132, 141, 151, 151, 168, 192, 195, 207, 242, 301, 334], "ζ = 1/4*": [6, 9, 16, 85, 86, 95, 113, 131, 141, 151, 152, 169, 191, 196, 207, 241, 301, 334], "ζ = 1/2*": [12, 17, 29, 83, 85, 96, 112, 130, 143, 152, 153, 170, 190, 196, 207, 240, 303, 335], "ζ = 3/4*": [15, 22, 39, 80, 85, 96, 112, 129, 145, 152, 153, 173, 188, 197, 207, 239, 304, 336], "ζ = 1": [17, 24, 42, 79, 85, 96, 111, 129, 146, 151, 153, 174, 188, 197, 206, 239, 304, 337]}, "(0, ζ, 0)": {"ζ = 0": [0, 0, 0, 85, 88, 95, 113, 132, 141, 151, 151, 168, 192, 195, 207, 242, 301, 334], "ζ = 1/4*": [34, 59, 74, 90, 121, 121, 130, 138, 146, 147, 157, 173, 191, 195, 197, 259, 278, 298], "ζ = 1/2*": [58, 88, 103, 117, 117, 132, 135, 142, 157, 163, 165, 167, 172, 209, 209, 231, 273, 274], "ζ = 3/4*": [44, 59, 72, 86, 119, 121, 132, 138, 150, 151, 159, 172, 190, 193, 198, 259, 281, 301], "ζ = 1": [17, 24, 42, 79, 85, 96, 111, 129, 146, 151, 153, 174, 188, 197, 206, 239, 304, 337]}, "(0, 0, ζ)": {"ζ = 0": [0, 0, 0, 85, 88, 95, 113, 132, 141, 151, 151, 168, 192, 195, 207, 242, 301, 334], "ζ = 1/8*": [-8, 17, 32, 84, 85, 96, 118, 132, 138, 150, 155, 170, 189, 197, 210, 241, 301, 328], "ζ = 1/4*": [8, 34, 62, 78, 80, 97, 127, 132, 135, 150, 162, 174, 185, 198, 218, 240, 298, 315], "ζ = 3/8*": [28, 47, 65, 75, 85, 99, 125, 132, 142, 150, 168, 177, 182, 202, 227, 238, 287, 307], "ζ = 1/2": [43, 52, 54, 71, 96, 99, 120, 132, 146, 150, 171, 176, 181, 206, 231, 237, 278, 306]}}, "density_of_states": {"bin_width_cm-1": 20, "percent_of_modes": [0, 3, 5, 8, 6, 10, 12, 12, 12, 10, 4, 2, 3, 3, 6, 2, 1]}, "mean_frequency_cm-1": 156, "mean_frequency_by_element_cm-1": {"Al": 246, "Sb": 138, "Se": 138}, "debye_temperature_of_the_mean_frequency_K": 299, "widest_gap_cm-1": 0, "zero_point_energy_meV_per_atom": 29.0, "vibrational_free_energy_meV_per_atom": {"50 K": 28, "100 K": 24, "200 K": 3, "298 K": -29, "600 K": -171, "1000 K": -418}, "vibrational_entropy_J_per_K_mol_atoms": {"50 K": 4.5, "100 K": 13.0, "200 K": 26.7, "298 K": 35.9, "600 K": 52.8, "1000 K": 65.4}, "isochoric_heat_capacity_J_per_K_mol_atoms": {"50 K": 8.1, "100 K": 16.6, "200 K": 22.1, "298 K": 23.6, "600 K": 24.6, "1000 K": 24.8}, "isochoric_specific_heat_at_298_K_J_per_g_K": 0.305, "mean_on_site_force_constant_N_per_m": {"Al": 104, "Sb": 172, "Se": 101}, "rms_displacement_along_one_axis_at_298_K_Å": null, "rms_displacement_along_one_axis_at_0_K_Å": null, "rms_displacement_by_axis_at_298_K_Å": null}, "structure": {"cell": {"a": 12.52, "b": 3.715, "c": 6.394, "beta": 98.63}, "sites": [["Al", "2a", 0, 0, 0], ["Sb", "2d", 0, 0.5, 0.5], ["Se", "4i", 0.1267, 0, 0.3561], ["Se", "4i", 0.3807, 0, 0.1222]], "relaxed_in": "r²SCAN+rVV10", "starting_structure": "a calculated one from the Alexandria database"}, "ground_state": {"method": "r²SCAN+rVV10", "program": "dft", "energy_above_hull_meV_per_atom": 67, "magnetic_order": "none"}, "notes_on_the_results": {"notes": ["No mode is imaginary at the wavevectors that were calculated. Between them the interpolation dips to 12i cm⁻¹ in a few modes, which is probably its own error. Calculated directly at q = (1/4, 0, −1/4), where it gave 11i, the lowest mode is 21 cm⁻¹.", "The zone's boundary is listed only where a wave doubles the cell. The softest mode there has 69% of its kinetic energy on Se and 25% on Sb, and moves the atoms mostly along b.", "The spectrum has no gap wider than 6 cm⁻¹.", "The displacements are unsettled and may be far off, and the sums at 50 to 200 K are less sure than the rest, since they rest on the longest waves, which the interpolation makes too soft.", "It's calculated as a metal, without LO–TO splitting, so if the real crystal has a gap, the top of each band of modes may be too low.", "The dispersion's lines are in the reciprocal axes of the conventional cell, and run from Γ up to the wave that doubles the primitive cell. A point with * is interpolated, which is least sure for the lowest branches, and can make a real mode imaginary. On a superlattice under 10 Å across, a low mode with * can be off by half or more, as one was in our test of HfVGe. Here the interpolation may well make the lowest modes too soft."]}, "run_times": {"this_property": ["r²SCAN+rVV10 single point, 74 runs: from 9 s (6 atoms, 640 k-points) to 4.2 min (48 atoms, 84 k-points) on 16 vCPUs, summing to 48 min.", "phonopy, phonon spectrum and thermal properties from given force constants (6 atoms): 2 s on 4 vCPUs (Intel Xeon).", "phonopy, phonon density of states from given force constants (6 atoms): 1 s on 4 vCPUs (Intel Xeon).", "phonopy, phonon dispersion from given force constants (6 atoms): 1 s on 4 vCPUs (Intel Xeon).", "Together these used 13 vCPU-hours."]}}